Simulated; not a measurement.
{"formula": "La2NI2F", "space_group": "Ibam", "property": "spin–orbit splittings at the band edges", "method": {"name": "r²SCAN with spin–orbit coupling", "program": "dft", "known_error": "In our tests on 11 semiconductors with no atom heavier than tellurium, r²SCAN's split-off energies were typically 5% under the measured ones (in Carrier and Wei, arXiv:cond-mat/0403409), while its gaps are usually too narrow, and its spin splittings have had only one test against measurement (Sakano et al., arXiv:1205.3005)."}, "notes": ["The bands, and so the gap, were made self-consistent with spin–orbit coupling, with no atom moved.", "The crystal has an inversion, which with time reversal keeps every level twofold, so no band's spins are split.", "The remaining notes are on the crystal's structure and ground state.", "The gap of a halide in r²SCAN+rVV10 is typically 25 to 35% too narrow, by our tests.", "With spin–orbit coupling a gap in r²SCAN+rVV10 is usually too narrow, so it needn't be nearer the real one than the gap without."], "values": {"r²SCAN_gap_without_the_coupling_eV": 3.06, "r²SCAN_gap_with_the_coupling_eV": 2.9, "valence_top_at": "Γ", "conduction_bottom_at": "Γ", "valence_split_off_energy_eV": 0.33, "valence_spin_splitting_meV": 0, "valence_spin_splitting_coefficient_α_eV_Å": 0, "conduction_spin_splitting_meV": 0, "conduction_spin_splitting_coefficient_α_eV_Å": 0}, "structure": {"cell": {"a": 6.004, "b": 17.929, "c": 5.967}, "sites": [["La", "8j", 0.2168, 0.0688, 0], ["N", "4a", 0, 0, 0.25], ["I", "8j", 0.2403, 0.3313, 0], ["F", "4b", 0.5, 0, 0.25]], "relaxed_in": "r²SCAN+rVV10", "starting_structure": "a calculated one from the Alexandria database"}, "ground_state": {"method": "r²SCAN+rVV10", "program": "dft", "energy_above_hull_meV_per_atom": 0, "magnetic_order": "none"}, "notes_on_the_results": {"notes": ["Without the coupling, the valence edge at Γ has three levels within 155 meV. With it, the second pair of levels there lies 132 meV lower than the first, and the third 418 meV lower. That fits one threefold level which the crystal field has split, with a split-off energy of 334 meV, though the levels' orbitals weren't examined.", "Without the coupling, the conduction edge isn't a threefold level that lies clear of the other bands, so it gets no split-off energy."]}, "run_times": {"this_property": ["r²SCAN single point, 2 runs (12 atoms): 8 s (32 k-points) and 17 s (144 k-points) on 4 vCPUs (AMD EPYC).", "r²SCAN single point with band energies (12 atoms, 32 k-points, bands at 60 k-points): 11 s on 16 vCPUs (AMD EPYC).", "r²SCAN single point with band energies (12 atoms, 32 k-points, bands at 4 k-points): 9 s on 4 vCPUs (AMD EPYC).", "r²SCAN+SOC single point with band energies (12 atoms, 32 k-points, with a search for the band edges over many further k-points): 16 s on 16 vCPUs (AMD EPYC).", "Together these used 9.5 vCPU-minutes."]}}